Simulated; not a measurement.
{"material": "amorphous Si₈₄Zr₁₆ oxynitride with 79% N", "nominal_atomic_percent": {"N": 46.54, "O": 12.37, "Si": 34.52, "Zr": 6.57}, "how_its_cells_were_made": "The learned potential PET-MAD-S 1.6 cooled 6 melts of about 101 atoms (starting temperature 3700 to 4200 K) at 80 to 92 K/ps, with its pressure corrected to DFT's, to 45% of their starting temperature, and then to 300 K in a few ps. VASP, in r²SCAN+rVV10 without spin, then relaxed each glass's atoms and volume at 0 K. Springs kept the hot anions from pairing. So fast a quench leaves more disorder than a real glass has, and the composition may really crystallise or unmix.", "cell": "Number 1 of 6. One cell's values scatter about the glass's.", "atoms_in_the_cell": {"N": 48, "O": 12, "Si": 35, "Zr": 7}, "structure": {"method": "A learned potential's quench, last relaxed in r²SCAN+rVV10 by our DFT code.", "cubic_cell_side_angstrom": 10.664, "positions_angstrom": {"N": [[0.53, 5.54, 3.93], [3.03, 5.71, 5.64], [1.6, 4.22, 1.57], [9.35, 4.31, 9.6], [1.05, 2.74, 9.5], [1.5, 9.44, 2.51], [8.83, 0.59, 4.88], [7.76, 8.03, 5.61], [2.48, 8.3, 4.77], [9.68, 0.48, 1.89], [4.81, 7.75, 5.75], [6.39, 1.94, 0.18], [4.21, 7.07, 8.71], [8.41, 3.53, 5.12], [1.48, 2.82, 6.04], [6.18, 1.72, 5.28], [7.76, 2.11, 2.86], [10.64, 2.7, 3.38], [8.56, 7.26, 0.48], [1.23, 0.42, 4.81], [2.71, 2.5, 3.56], [7.02, 8.88, 2.4], [6.31, 5.18, 9.39], [9.69, 7.99, 7.8], [0.66, 6.93, 1.15], [3.88, 5.76, 0.71], [4.49, 5.0, 3.35], [10.49, 9.49, 0.25], [2.41, 6.67, 2.79], [6.03, 5.32, 5.82], [7.6, 9.98, 0.11], [4.06, 3.49, 7.65], [3.47, 3.03, 10.52], [3.78, 1.15, 5.89], [6.79, 7.65, 7.91], [10.36, 0.45, 7.33], [8.46, 5.51, 7.02], [5.23, 10.37, 9.36], [2.91, 8.32, 0.18], [4.86, 9.96, 3.98], [4.88, 10.19, 1.1], [1.63, 8.82, 7.57], [4.59, 7.82, 2.8], [1.48, 1.42, 1.27], [2.51, 0.22, 9.82], [9.5, 1.24, 9.81], [5.79, 10.01, 6.57], [10.52, 9.1, 5.21]], "O": [[0.14, 4.52, 7.25], [8.83, 2.75, 7.64], [5.75, 1.83, 7.83], [6.08, 7.59, 10.61], [5.18, 2.51, 2.51], [9.65, 8.31, 2.66], [7.71, 0.29, 8.12], [2.23, 5.49, 9.65], [4.42, 3.49, 5.12], [9.6, 3.07, 1.06], [6.93, 4.26, 1.44], [0.98, 6.82, 6.14]], "Si": [[5.17, 0.32, 5.29], [10.32, 0.18, 5.64], [4.82, 2.46, 6.46], [1.98, 8.0, 1.65], [7.74, 1.95, 4.63], [3.83, 9.89, 10.38], [6.1, 0.2, 7.98], [8.32, 7.3, 7.15], [4.15, 8.43, 4.37], [6.6, 2.69, 1.73], [2.74, 4.49, 0.3], [1.43, 2.7, 2.46], [9.97, 7.93, 1.1], [1.06, 5.68, 2.31], [9.12, 0.02, 0.3], [2.21, 1.81, 10.4], [3.3, 6.79, 10.1], [9.39, 2.1, 2.39], [5.39, 9.31, 2.47], [6.25, 8.35, 6.42], [0.62, 10.59, 1.55], [6.13, 0.25, 0.09], [1.82, 6.51, 4.67], [7.51, 4.75, 5.84], [4.06, 6.27, 2.34], [1.33, 9.48, 4.27], [4.19, 3.31, 3.46], [9.34, 4.33, 7.92], [9.04, 1.19, 8.13], [5.87, 6.84, 9.08], [10.12, 2.86, 10.17], [4.57, 5.19, 5.1], [2.34, 1.69, 5.1], [0.24, 8.18, 6.7], [7.3, 8.38, 0.75]], "Zr": [[5.25, 3.32, 9.37], [0.76, 10.04, 8.84], [10.57, 3.9, 5.1], [7.88, 5.27, 0.05], [3.1, 7.43, 6.93], [1.99, 3.72, 7.79], [8.46, 9.16, 4.0]]}}, "density": {"method": "The volume that VASP's r²SCAN+rVV10 gave after the learned potential's quench.", "known_error": "It was 4% from the measured density (root mean square) in 45 oxide glasses and dense films.", "g_per_cm3": 3.4}, "thermal_conductivity": {"method": "Calculated by the harmonic theory of Allen and Feldman, in r²SCAN+rVV10 without spin, by our plane-wave PAW DFT code. That relaxed the cell's atoms again at its volume, to 0.003 eV/Å, and found its force constants by perturbation theory, at 500 eV and Γ. They were interpolated to 4×4×4 wavevectors, with the long-ranged forces of the Born charges. A mode's diffusivity sums its couplings to the others by the heat flux, and we gave that sum's delta function a Gaussian's standard deviation of 1.7 meV, which is four spacings of the lower half of the modes. The modes have Bose–Einstein statistics, and the structure is frozen at every temperature. Anharmonicity, the long free paths of sound waves, any electrons' heat and a film's interfaces are left out.", "known_error": "It usually reads low, and it failed its check on films. For about 55 bulk oxide glasses at room temperature, it gave a median 0.8 of the measured value, and 0.65 to 1.1 for eight in ten. About a quarter of those were measured as diffusivities, which we multiplied by our own heat capacities. For 19 oxide and nitride films the median was 0.8 too, but that range was 0.5 to 1.6, and it predicted the changes between one laboratory's films no better than assuming none. In–Zn and In–Ga–Zn oxides read 0.45 to 0.75, and no oxide of Hf or Zr could be checked. Other temperatures are nearly unchecked, and the cold values can be much lower still, as Si₃N₄'s was at 100 K.", "at_300_k_w_per_m_k": 1.07, "along_x_y_and_z_at_300_k_w_per_m_k": [1.09, 1.13, 0.984], "by_temperature_w_per_m_k": {"100 K": 0.421, "150 K": 0.651, "200 K": 0.829, "250 K": 0.964, "300 K": 1.07, "400 K": 1.21, "500 K": 1.29, "600 K": 1.35}}, "dielectric_response": {"method": "Perturbation theory in r²SCAN+rVV10 by our DFT code, on a shifted 2×2×2 mesh, with the ions' part from the harmonic modes at Γ. One soft mode can dominate that part in a cell.", "known_error": "These weren't themselves checked against measurements. In 356 oxide cells both constants were a median 2% above those of a method in VASP, whose static constant erred by about 25% against measured oxides. That one was 1.6 to 1.8 times too high for five of nine films with much La or Zr, and only 0.4 to 0.6 of the four highest measured constants, those of Nb₂O₅, SrTa₂O₆, LaLuO₃ and a bismuth borate.", "electronic_dielectric_constant": 4.31, "static_dielectric_constant": 9.92, "mean_born_charges_e": {"N": -2.56, "O": -2.16, "Si": 3.33, "Zr": 4.59}}, "run_times": ["r²SCAN+rVV10 relaxation, perturbation theory with a field and Allen–Feldman sums in our DFT code (102 atoms): 463 s on 16 vCPUs (AMD EPYC)."]}